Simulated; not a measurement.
{"material": "Pnma PtGe(011) on Fm-3m Ag(100)", "family": "joints between two conductors", "design": {"substrate": "Ag", "film": "PtGe", "fit": 1}, "method": "One abrupt interface between two stoichiometric slabs in vacuum, at 0 K, with the film strained to the substrate. Each crystal was relaxed beforehand in r²SCAN+rVV10 in VASP. The learned potential PET-MAD ranked its faces and endings, and with D3 chose the arrangement, and but for a ferromagnet set the film's thinning and inner displacements and each slab's far face, which DFT holds as they are. r²SCAN+rVV10 in our DFT code (PAW, 480 eV, dipole correction) relaxed up to 6 Å on each side of the interface, and the same atoms of each slab alone, for up to three pairs of endings. The values are those of the pair with the highest work of separation less what its two cuts cost in the potential.", "check_against_measurements": {"summary": "The works were compared with published values for 30 pairs. The 6 pairs of solid elements, whose values rest on estimated surface energies, were 0.27 J/m² off (root mean square), but the 24 of a metal on a carbide, nitride or boride, mostly measured as liquid drops and then raised by 28% (the median by which the solid metals' calculated surface energies exceed their liquids' measured surface tensions), were 1.3 J/m² too high on average, and their differences hardly beat predicting none (1.15 against 1.26 J/m²). The work functions of 41 faces, nearly all of elements, were 0.31 eV off, and 0.11 eV too low on average. Works between other compounds, and the distance, are unchecked. About a fifth of the library was added after this comparison: most of its magnets, ordered alloys and semimetals, every crystal of over 24 atoms, and those with Pr, Nd or a noble gas.", "properties": {"work of separation": {"bar": "missed, with an error in a change of 1.18 J/m², against a bar of 0.45 and 1.44 for predicting no change", "least_change_taken_as_resolved": "1.45 J/m²"}, "contact potential": {"bar": "missed, with an error in a change of 0.41 eV, against a bar of 0.30 and 0.82 for predicting no change", "least_change_taken_as_resolved": "0.45 eV"}}}, "warnings": ["Nothing tests whether the two crystals would react, or whether this interface could be grown. Other faces, endings or oxygen contents can give very different values."], "substrate": {"formula": "Ag", "space_group": "Fm-3m", "lattice_lengths_A": [4.083, 4.083, 4.083], "face": "(100)", "cells_in_the_ending": 1, "outer_planes_before_relaxing": "Ag, Ag at 2.0 Å", "bare_work_function_eV": 4.34}, "film": {"formula": "PtGe", "space_group": "Pnma", "lattice_lengths_A": [5.757, 3.713, 6.092], "face": "(011)", "cells_in_the_ending": 1, "outer_planes_before_relaxing": "Ge₂, Pt₂ at 0.9 Å, Pt₂ at 1.3 Å, Ge₂ at 2.1 Å", "bare_work_function_eV": 4.86}, "fit": "2 cells of PtGe(011) on 10 of Ag(100), with [100] along [011], in 83.3 Å² and 124 atoms; the film is strained by +1.2% and +0.3% in the plane and −0.6% along its normal", "values": {"work_of_separation_J_per_m2": 1.83, "shortest_distance_across_A": 2.47, "contact_potential_eV": 0.52}, "standard_errors": {}, "definitions": {"work_of_separation_J_per_m2": "The energy to part the interface into two relaxed slabs, with the film still strained.", "shortest_distance_across_A": "The shortest distance between an atom of the substrate and one of the film.", "contact_potential_eV": "The film's work function less the substrate's, on the bare faces that join."}, "search": ["the learned potential PET-MAD, with D3's dispersion, relaxed 32 placings, and has a work of separation of 1.94 J/m² for this one", "PtGe ends, before relaxing and in one cell of its face, in Ge₂, Pt₂ at 0.9 Å, Pt₂ at 1.3 Å, Ge₂ at 2.1 Å"], "other_endings": [], "bonding": "shortest distance across 2.47 Å (Ge–Ag, the film's atom first); contacts within 1.17 times their covalent radii and 0.7 Å of both atoms' shortest: Ge–Ag 14.4 per nm² at 2.47–3.00 Å, Pt–Ag 9.6 per nm² at 2.85–3.26 Å", "structure": {"cell_A": [[5.774, 0.0, 0.0], [0.0, 14.434, 0.0], [0.0, 0.0, 38.4]], "symbols": "Ag Ag Ag Ag Ag Ag Ag Ag Ag Ag Ag Ag Ag Ag Ag Ag Ag Ag Ag Ag Ag Ag Ag Ag Ag Ag Ag Ag Ag Ag Ag Ag Ag Ag Ag Ag Ag Ag Ag Ag Ag Ag Ag Ag Ag Ag Ag Ag Ag Ag Ag Ag Ag Ag Ag Ag Ag Ag Ag Ag Ge Ge Pt Pt Pt Pt Ge Ge Ge Ge Pt Pt Pt Pt Ge Ge Ge Ge Pt Pt Pt Pt Ge Ge Ge Ge Pt Pt Pt Pt Ge Ge Ge Ge Pt Pt Pt Pt Ge Ge Ge Ge Pt Pt Pt Pt Ge Ge Ge Ge Pt Pt Pt Pt Ge Ge Ge Ge Pt Pt Pt Pt Ge Ge", "substrate_atoms": 60, "positions_from_the_learned_potential_A": [[1.44, 1.45, 7.5], [5.77, 14.43, 9.51], [1.44, 1.45, 11.56], [5.77, 14.43, 13.61], [1.44, 1.44, 15.67], [5.7, 0.02, 17.68], [1.44, 4.33, 7.5], [5.77, 2.89, 9.51], [1.44, 4.33, 11.56], [0.01, 2.87, 13.58], [1.43, 4.32, 15.61], [5.76, 2.91, 17.83], [1.44, 7.22, 7.5], [5.77, 5.77, 9.51], [1.44, 7.22, 11.56], [0.01, 5.77, 13.57], [1.48, 7.22, 15.6], [5.67, 5.79, 17.5], [1.44, 10.11, 7.5], [5.77, 8.66, 9.51], [1.44, 10.11, 11.56], [0.02, 8.68, 13.58], [1.45, 10.11, 15.63], [0.09, 8.65, 17.69], [1.44, 12.99, 7.5], [5.77, 11.55, 9.51], [1.44, 12.99, 11.56], [5.77, 11.56, 13.6], [1.4, 12.99, 15.68], [5.61, 11.5, 17.77], [4.33, 1.45, 7.5], [2.89, 14.43, 9.51], [4.33, 1.45, 11.56], [2.87, 14.43, 13.6], [4.35, 1.43, 15.64], [2.9, 0.02, 17.8], [4.33, 4.33, 7.5], [2.89, 2.89, 9.51], [4.33, 4.33, 11.56], [2.89, 2.87, 13.59], [4.33, 4.32, 15.58], [2.98, 2.96, 17.56], [4.33, 7.22, 7.5], [2.89, 5.77, 9.51], [4.33, 7.22, 11.56], [2.89, 5.77, 13.57], [4.34, 7.23, 15.55], [2.89, 5.77, 17.73], [4.33, 10.11, 7.5], [2.89, 8.66, 9.51], [4.33, 10.11, 11.56], [2.9, 8.68, 13.58], [4.36, 10.12, 15.63], [3.09, 8.57, 17.61], [4.33, 12.99, 7.5], [2.89, 11.55, 9.51], [4.33, 12.99, 11.56], [2.88, 11.56, 13.6], [4.28, 12.99, 15.67], [2.82, 11.51, 17.69], [4.81, 4.24, 30.89], [3.95, 0.63, 30.9], [2.94, 5.7, 29.98], [0.04, 2.09, 29.98], [2.99, 2.74, 29.78], [5.76, 6.35, 29.77], [1.13, 4.22, 29.0], [1.86, 0.61, 29.0], [4.69, 2.4, 27.82], [4.07, 6.02, 27.82], [2.9, 3.92, 26.94], [0.08, 0.31, 26.93], [2.93, 0.9, 26.67], [0.05, 4.5, 26.66], [1.12, 2.38, 25.76], [1.86, 6.0, 25.76], [4.75, 0.47, 24.71], [4.01, 4.08, 24.71], [2.94, 1.97, 23.81], [0.05, 5.57, 23.81], [2.96, 6.17, 23.52], [0.03, 2.57, 23.53], [1.16, 0.45, 22.66], [1.83, 4.06, 22.63], [4.72, 5.81, 21.5], [4.0, 2.2, 21.51], [2.9, 7.29, 20.59], [0.1, 3.67, 20.72], [2.98, 4.3, 20.42], [0.0, 0.73, 20.48], [1.08, 5.78, 19.66], [1.89, 2.12, 19.62], [4.81, 11.45, 30.89], [3.95, 7.84, 30.9], [2.94, 12.91, 29.98], [0.04, 9.3, 29.98], [2.99, 9.96, 29.78], [5.76, 13.57, 29.77], [1.13, 11.44, 29.0], [1.86, 7.83, 29.0], [4.69, 9.62, 27.82], [4.07, 13.23, 27.82], [2.9, 11.14, 26.94], [0.08, 7.52, 26.93], [2.93, 8.12, 26.67], [0.05, 11.72, 26.66], [1.12, 9.6, 25.76], [1.86, 13.21, 25.76], [4.75, 7.69, 24.71], [4.01, 11.3, 24.71], [2.93, 9.17, 23.82], [0.05, 12.79, 23.82], [2.96, 13.39, 23.53], [0.01, 9.77, 23.52], [1.18, 7.66, 22.65], [1.8, 11.28, 22.68], [4.78, 13.03, 21.51], [3.98, 9.42, 21.5], [2.89, 0.06, 20.72], [0.06, 10.89, 20.67], [2.95, 11.58, 20.53], [0.01, 7.94, 20.5], [1.11, 13.01, 19.54], [1.85, 9.46, 19.6]], "relaxed_positions_A": [[1.44, 1.45, 7.5], [5.77, 14.43, 9.51], [1.44, 1.45, 11.56], [5.77, 14.43, 13.62], [1.45, 1.44, 15.67], [5.7, 0.03, 17.68], [1.44, 4.33, 7.5], [5.77, 2.89, 9.51], [1.44, 4.33, 11.56], [0.01, 2.87, 13.59], [1.44, 4.32, 15.61], [5.78, 2.91, 17.79], [1.44, 7.22, 7.5], [5.77, 5.77, 9.51], [1.44, 7.22, 11.56], [0.01, 5.77, 13.57], [1.48, 7.22, 15.6], [5.67, 5.79, 17.49], [1.44, 10.11, 7.5], [5.77, 8.66, 9.51], [1.44, 10.11, 11.56], [0.01, 8.68, 13.58], [1.45, 10.11, 15.65], [0.08, 8.64, 17.69], [1.44, 12.99, 7.5], [5.77, 11.55, 9.51], [1.44, 12.99, 11.56], [5.77, 11.56, 13.6], [1.4, 12.99, 15.69], [5.62, 11.49, 17.78], [4.33, 1.45, 7.5], [2.89, 14.43, 9.51], [4.33, 1.45, 11.56], [2.88, 14.43, 13.61], [4.35, 1.43, 15.65], [2.91, 0.02, 17.79], [4.33, 4.33, 7.5], [2.89, 2.89, 9.51], [4.33, 4.33, 11.56], [2.89, 2.87, 13.6], [4.34, 4.32, 15.58], [3.01, 2.96, 17.56], [4.33, 7.22, 7.5], [2.89, 5.77, 9.51], [4.33, 7.22, 11.56], [2.89, 5.77, 13.57], [4.34, 7.23, 15.56], [2.9, 5.77, 17.73], [4.33, 10.11, 7.5], [2.89, 8.66, 9.51], [4.33, 10.11, 11.56], [2.9, 8.68, 13.58], [4.36, 10.13, 15.63], [3.07, 8.59, 17.6], [4.33, 12.99, 7.5], [2.89, 11.55, 9.51], [4.33, 12.99, 11.56], [2.88, 11.56, 13.61], [4.28, 12.99, 15.68], [2.82, 11.52, 17.7], [4.8, 4.21, 30.9], [3.95, 0.6, 30.9], [2.93, 5.67, 29.98], [0.03, 2.06, 29.98], [2.98, 2.72, 29.78], [5.76, 6.33, 29.77], [1.12, 4.2, 29.0], [1.85, 0.59, 29.0], [4.68, 2.38, 27.83], [4.06, 5.99, 27.83], [2.9, 3.9, 26.95], [0.07, 0.28, 26.94], [2.92, 0.88, 26.67], [0.04, 4.48, 26.67], [1.12, 2.36, 25.76], [1.85, 5.97, 25.77], [4.74, 0.45, 24.72], [4.0, 4.06, 24.72], [2.95, 1.95, 23.82], [0.03, 5.56, 23.81], [2.95, 6.15, 23.54], [0.03, 2.55, 23.54], [1.16, 0.45, 22.67], [1.8, 4.06, 22.64], [4.73, 5.82, 21.49], [3.99, 2.21, 21.5], [2.91, 7.3, 20.61], [0.06, 3.67, 20.68], [2.95, 4.33, 20.45], [0.01, 0.74, 20.49], [1.08, 5.8, 19.66], [1.86, 2.15, 19.63], [4.8, 11.43, 30.9], [3.95, 7.82, 30.9], [2.93, 12.89, 29.98], [0.03, 9.28, 29.98], [2.98, 9.94, 29.78], [5.76, 13.55, 29.77], [1.12, 11.42, 29.0], [1.85, 7.81, 29.0], [4.68, 9.6, 27.83], [4.06, 13.21, 27.83], [2.9, 11.12, 26.95], [0.07, 7.5, 26.94], [2.92, 8.09, 26.67], [0.04, 11.69, 26.67], [1.12, 9.58, 25.76], [1.85, 13.19, 25.77], [4.74, 7.67, 24.72], [4.0, 11.28, 24.72], [2.95, 9.16, 23.83], [0.02, 12.77, 23.82], [2.94, 13.37, 23.54], [0.02, 9.75, 23.52], [1.19, 7.66, 22.65], [1.78, 11.27, 22.68], [4.77, 13.04, 21.5], [3.98, 9.42, 21.49], [2.9, 0.06, 20.71], [0.04, 10.9, 20.66], [2.94, 11.58, 20.54], [0.02, 7.96, 20.51], [1.13, 13.03, 19.55], [1.84, 9.46, 19.61]], "largest_force_eV_per_A": 0.039}, "run_times": ["structure search with the learned potential PET-MAD and D3 (124 atoms): 156 s on 16 vCPUs (AMD EPYC).", "r²SCAN+rVV10 relaxation of a slab in our DFT code, 3 runs (60 to 124 atoms): 28 to 632 s each on 16 vCPUs (AMD EPYC, Intel Xeon).", "r²SCAN+rVV10 single point of a slab in our DFT code, 3 runs (60 to 124 atoms): 30 to 240 s each on 16 vCPUs (AMD EPYC)."]}